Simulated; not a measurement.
{"formula": "CdGaAsS", "space_group": "R3m", "property": "point defect", "of": {"defect": "O on As's site"}, "method": {"name": "HSE06 supercell at one k-point, with the atoms held where r²SCAN left them after a search in PBEsol, and corrected for its size", "program": "VASP 6.6.1, with our DFT code for the band gap and the permittivities, and pydefect 0.10.1 for the correction"}, "notes": ["Charges from +1 to −3 were calculated, in a supercell of 48 atoms whose images lie 10.8 Å apart. There, at one mean-value k-point, away from Γ, VASP relaxed 19 defect structures with PBEsol, and then, with r²SCAN, the best at each charge that the defect held. A relaxation stops, often at its first step in the second functional, once it is predicted to gain under 4 meV more in the first or 8 meV in the second, and that gain is counted. One that runs out of steps may have up to 50 meV left. The size correction (after Kumagai and Oba) uses a static permittivity of 11.3 to 11.7 by axis.", "Only the nearest neighbours are listed, so longer bonds may be left out."], "caution": "Some of these results are doubtful; see the notes after them.", "structure": {"cell": {"a": 4.05, "c": 20.212}, "sites": [["Cd", "3a", 0, 0, 0], ["Ga", "3a", 0, 0, 0.4996], ["As", "3a", 0, 0, 0.8709], ["S", "3a", 0, 0, 0.3844]], "relaxed_in": "r²SCAN", "starting_structure": "a calculated one, made by putting other elements into a structure from the Materials Project or the Crystallography Open Database and relaxing it with the learned potential PET-OMat"}, "values": {"host_band_gap_eV": 1.39, "stable_charges": [1, -1], "further_charges_may_be_stable": true, "transition_levels": [{"charges": "+1/-1", "above_valence_band_eV": 1.33, "below_conduction_band_eV": 0.06}]}, "ground_state": {"method": "r²SCAN", "program": "our DFT code", "energy_above_hull_meV_per_atom": 12, "magnetic_order": "none"}, "notes_on_the_results": {"notes": ["VASP then ran HSE06 on three of the defect's structures and on the perfect cell, with the atoms held. Those are the states that were stable in r²SCAN or might become so, and the hybrid hasn't tested any other charge. The valence-band top is the perfect cell's highest level, moved by r²SCAN's step from its k-point to the true top, and the gap of 1.4 eV is HSE06's by our DFT code.", "As the Fermi level rises through the gap, the defect's charge goes from +1 to −1. (+1/−1) lies 1.33 eV above the valence-band top and 0.06 eV below the conduction-band bottom. It takes more than one electron at once, but there the charge 0 lies 0.05 eV higher by a hydrogen-like estimate, so near that a negative U isn't shown.", "Counting from the valence-band top, the study from r²SCAN's energies, in the same gap, has (+1/−1) at 1.17 eV.", "At a charge of +1, it has 3 Ga at 2.03 Å, where As had 3 Ga at 2.46 Å and 1 Cd at 2.61 Å (of which 1 Cd is now 3.89 Å away), and lies 0.5 Å off the site, and one Cd atom has moved 0.8 Å away from the defect's site. At a charge of −1, it has 2 Ga at 1.87 Å and 1 Cd at 2.68 Å, where As had 3 Ga at 2.46 Å and 1 Cd at 2.61 Å (of which 1 Ga is now 2.92 Å away), and lies 0.8 Å off the site, and one Cd atom has moved 0.8 Å towards the defect's site.", "The level (+1/−1) lies so near the conduction-band bottom that the charge −1 may not be stable.", "The remaining notes are on the crystal's structure and ground state.", "At its size, the gap in r²SCAN is typically 20 to 40% too narrow, by our tests, and can be under half the real one."], "on_the_method": {"known_error": "Twenty donors' levels were 0.13 eV from measured ones on average, but the eight deeper than 0.1 eV were 0.3 off and the worst 1.2."}}, "run_times": {"this_property": ["Our DFT code, r²SCAN single point (4 atoms, 108 k-points): 4 s on 4 vCPUs (AMD EPYC 9R45).", "Our DFT code, HSE06 single point with band energies (4 atoms, 196 k-points, bands at 2 k-points): 58 s on 16 vCPUs (Intel Xeon).", "Our DFT code, r²SCAN single point with band energies (4 atoms, 196 k-points, bands at 4 k-points): 4 s on 4 vCPUs (AMD EPYC).", "Our DFT code, r²SCAN DFPT Γ-point phonons, permittivity and Born charges with their ground state (4 atoms, 256 k-points, further k-points of its own for the field's response): 25 s on 16 vCPUs (AMD EPYC).", "pydefect, finite-size charge corrections, 22 runs: 1 to 3 s each on 4 vCPUs, summing to 42 s.", "Its runs, timed or not, include those on the perfect crystal, and the semilocal search for the defect's structures."]}}